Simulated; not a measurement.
{"property": "hyperfine couplings of a paramagnetic defect, as ESR and ENDOR would see them", "host": "zinc-blende InP", "formula": "InP", "defect": "Cu on a site of In", "symbol": "Cu_In", "charge": -1, "spin_S": "1/2", "method": "HSE06 in the plane-wave PAW program VASP 6.6.1 (a patched build), in a supercell at a fixed spin. The starting structure and the spin came from an earlier search over sites, shapes and spins, in r²SCAN and HSE06 in our DFT code.", "no_result": "Its calculation didn't finish. So it has no couplings here, which says nothing of the real defect's.", "run_times": ["an HSE06 relaxation and hyperfine couplings in VASP, with no result as it ran out of memory: 428 s on 32 vCPUs (AMD EPYC).", "an HSE06 relaxation and hyperfine couplings in VASP, with no result as it passed its time limit: 60,004 s on 60 vCPUs (Intel Xeon)."]}